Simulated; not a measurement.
{"formula": "TiFe3Co4", "space_group": "Pmmm", "property": "relaxed structure and formation energy", "method": {"name": "r²SCAN", "program": "dft", "known_error": "On magnetic metals in our tests, it missed measured formation enthalpies by 0.08 eV per atom and volumes by 2% on average. Its competing phases and elements may have used any of our builds. Put on one zero, their energies agreed within 0.13 meV per atom in nine of ten, but about one magnetic run in fifty ended in another state."}, "notes": ["A learned potential took the relaxation's first steps, and DFT finished it. No distortion of lower symmetry was looked for, except any that an order of spins or orbitals brings, so the crystal may be unstable against one.", "The hull is built from a list of measured and predicted phases of these elements, in the same method. Most of those were relaxed by a learned potential and then loosely by DFT, which in a few left the potential's cell as it was.", "In our tests the cohesive energies of 22 transition metals missed by 0.4 eV per atom on average, and a compound carries its elements' errors in proportion.", "The states at the Fermi level are averaged over about 0.1 eV.", "A label such as Fe1 counts that element's sites, in the structure's order.", "The formation energy is relative to ω-Ti (lower in r²SCAN than its usual form), ferromagnetic bcc Fe and ferromagnetic fcc Co (lower in r²SCAN than its usual form).", "Our list of phases has no other structure of this formula, so none was compared.", "r²SCAN puts the magnetic metals Cr, Fe and Co too low in energy beside many of their compounds, so one that has been made can seem unstable, most of all where that element is among its competing phases. In our tests, the formation energies of CoSb, Co₂P, Zr₂Co, HfCo₂, FeGe, FeSi and Cr₃Si lay about 0.1 to 0.2 eV per atom above measured ones, but those of Pt's alloys with Cr or Fe (CrPt₃, FePt, FePt₃ and Fe₃Pt) lay about as far below.", "r²SCAN can give a metal moments that are too large, or that the real one lacks, and can choose the wrong order."], "values": {"formation_energy_eV_per_atom": -0.242, "energy_above_hull_meV_per_atom": 25, "cohesive_energy_eV_per_atom": 4.94, "band_gap_eV": 0.0, "states_at_fermi_level_per_eV_per_atom": 0.35, "unenhanced_sommerfeld_coefficient_mJ_per_K2_per_mol_of_atoms": 0.83, "density_g_per_cm3": 7.89, "volume_Å3_per_atom": 11.88, "magnetic_order": "ferromagnetic", "kind_of_order_is_decided_in_this_method": true, "net_moment_μB_per_formula_unit": 15.28, "dimensions_of_bonding": 3, "is_polar": false, "nearest_neighbours_Å": {"Fe–Co": 2.45, "Ti–Co": 2.49}, "neighbours": {"Ti": "8 Co (4 at 2.49 and 4 at 2.54 Å), 2 Ti at 2.89 Å and 4 Fe at 2.89 Å", "Fe1": "8 Co (4 at 2.45 and 4 at 2.49 Å) and 6 Fe (4 at 2.85 and 2 at 2.89 Å)", "Fe2": "8 Co (2 at 2.47, 4 at 2.49 and 2 at 2.52 Å), 4 Fe (2 at 2.85 and 2 at 2.89 Å) and 2 Ti at 2.89 Å", "Co1": "4 Ti at 2.49 Å, 4 Fe at 2.52 Å and 6 Co (2 at 2.89 and 4 at 2.91 Å)", "Co2": "8 Fe (4 at 2.47 and 4 at 2.49 Å) and 6 Co (4 at 2.83 and 2 at 2.89 Å)", "Co3": "6 Fe (2 at 2.45 and 4 at 2.49 Å), 2 Ti at 2.54 Å and 6 Co (2 at 2.83, 2 at 2.89 and 2 at 2.91 Å)"}, "lowest_mixture_of_other_formulas": [{"formula": "FeCo", "space_group": "Pm-3m", "share_of_atoms": 0.75, "formation_energy_eV_per_atom": -0.219, "structure_is_from": "the Materials Project"}, {"formula": "TiCo", "space_group": "Pm-3m", "share_of_atoms": 0.25, "formation_energy_eV_per_atom": -0.408, "structure_is_from": "the Materials Project"}], "energy_above_that_mixture_meV_per_atom": 25}, "structure": {"cell": {"a": 2.888, "b": 4.049, "c": 8.126}, "sites": [["Ti", "1a", 0, 0, 0], ["Fe", "1c", 0, 0, 0.5], ["Fe", "2r", 0, 0.5, 0.2535], ["Co", "1f", 0.5, 0.5, 0], ["Co", "1h", 0.5, 0.5, 0.5], ["Co", "2s", 0.5, 0, 0.2568]], "relaxed_in": "r²SCAN", "before_relaxation": {"source": "a calculated one from the Alexandria database", "space_group": "Pmmm", "cell": {"a": 2.923, "b": 4.018, "c": 8.101}, "sites": [["Ti", "1a", 0, 0, 0], ["Fe", "1c", 0, 0, 0.5], ["Fe", "2r", 0, 0.5, 0.2548], ["Co", "1f", 0.5, 0.5, 0], ["Co", "1h", 0.5, 0.5, 0.5], ["Co", "2s", 0.5, 0, 0.2549]]}}, "notes_on_the_results": {"notes": ["The relaxed crystal is itself among the listed phases, one from Alexandria."]}, "run_times": {"relaxation_and_ground_state": ["The learned potential PET-OMat, first guess at the structure, which DFT may not use (8 atoms): 12 s on 4 vCPUs (AMD EPYC).", "r²SCAN single point, 2 runs (8 atoms, spin-polarised): 39 s (448 k-points, light settings) and 42 s (96 k-points) on 4 vCPUs.", "r²SCAN single point (8 atoms, 448 k-points, spin-polarised, light settings): 92 s on 16 vCPUs (AMD EPYC).", "r²SCAN relaxation, 6 runs (spin-polarised): from 14 s (8 atoms, 900 k-points, 4 steps) to 1.8 min (16 atoms, 432 k-points, 6 steps) on 16 vCPUs, summing to 5.1 min.", "r²SCAN single point, 18 runs (8 atoms, light settings): from 14 s (448 k-points) to 68 s (448 k-points, spin-polarised) on 4 vCPUs, summing to 10 min.", "r²SCAN single point, 25 runs (spin-polarised): from 11 s (16 atoms, 224 k-points, light settings) to 66 s (16 atoms, 256 k-points, light settings) on 16 vCPUs, summing to 14 min.", "r²SCAN single point, with its SCF unconverged (8 atoms, 448 k-points, spin-polarised, light settings): 2.6 min on 4 vCPUs (AMD EPYC).", "r²SCAN single point with band energies (8 atoms, 900 k-points, bands at 380 k-points, spin-polarised): 18 s on 16 vCPUs (AMD EPYC).", "Together these used 6.6 vCPU-hours."]}}